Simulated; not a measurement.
{"formula": "ZrMnGe", "space_group": "Pnma", "property": "altermagnetism and spin splitting", "method": {"name": "r²SCAN", "program": "dft", "known_error": "Its classing of a given order agreed with a second analysis for all 137 antiferromagnets in our tests, so it is as sure as the calculated order and structure."}, "notes": ["In the calculated order, spins are opposed in all of the Mn–Mn pairs at 2.91 Å and in none at 3.91 Å. The real crystal's pattern can be another.", "The remaining notes are on the crystal's structure and ground state.", "A real form can lie above another if it is made at high pressure or temperature. DFT can also misrank two forms, as r²SCAN puts rutile above anatase, and hcp Co above bcc.", "r²SCAN can give a metal moments that are too large, or that the real one lacks, and can choose the wrong order.", "r²SCAN's large moments on Mn made several metals' volumes over 5% too large in our tests."], "caution": "The crystal's structure or ground state is in some doubt; see the notes after the results.", "structure": {"cell": {"a": 6.646, "b": 3.911, "c": 7.876}, "sites": [["Zr", "4c", 0.0256, 0.25, 0.1756], ["Mn", "4c", 0.1448, 0.25, 0.5607], ["Ge", "4c", 0.268, 0.25, 0.8712]], "relaxed_in": "r²SCAN", "starting_structure": "a calculated one from the Materials Project"}, "values": {"is_altermagnet": false, "largest_spin_moment_within_a_sphere_μB": 3.46, "best_other_order_less_best_altermagnet_meV_per_magnetic_atom": -57}, "ground_state": {"method": "r²SCAN", "program": "dft", "energy_above_hull_meV_per_atom": 6, "magnetic_order": "antiferromagnetic"}, "notes_on_the_results": {"notes": ["It isn't an altermagnet, since an inversion takes one spin's atoms to the other's, which makes the two spins' bands the same at every k-point. Of the orders that were searched, the best altermagnet lies 57 meV per Mn higher. That compares the best order of each sort on the structure and k-points of the search's rougher runs, and so leaves out what each gains by relaxing.", "The remaining notes are on the crystal's structure and ground state.", "The crystal lies 6 meV per atom above another structure of this formula, one built by analogy with a form of HfMnGe, in space group P-62m.", "Against the structure on which the magnetic orders were first compared, the lowest one's relaxation strains the crystal by up to 1.9% and shifts atoms by up to 0.09 Å."]}}